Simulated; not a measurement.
{"formula": "SrGa2As2", "space_group": "P2/m", "property": "point defect", "of": {"defect": "Te on As's site", "site": ["As", "2n", 0.2594, 0.5, 0.5343]}, "method": {"name": "HSE06 supercell at one k-point, with the atoms held where r²SCAN left them after a search in PBEsol, and corrected for its size", "program": "VASP 6.6.1, with our DFT code for the band gap and the permittivities, and pydefect 0.10.1 for the correction"}, "notes": ["Only the nearest neighbours are listed, so longer bonds may be left out.", "A shallow level's depth isn't the hybrid's own, since the model takes its mass and permittivity from the study in r²SCAN."], "caution": "Some of these results are doubtful; see the notes after them.", "structure": {"cell": {"a": 9.621, "b": 4.056, "c": 12.559, "beta": 95.84}, "sites": [["Sr", "1a", 0, 0, 0], ["Sr", "1g", 0.5, 0, 0.5], ["Sr", "2n", 0.2011, 0.5, 0.2758], ["Ga", "2m", 0.1077, 0, 0.5633], ["Ga", "2m", 0.4, 0, 0.0533], ["Ga", "2n", 0.196, 0.5, 0.8238], ["Ga", "2n", 0.3932, 0.5, 0.7198], ["As", "2m", 0.0522, 0, 0.7576], ["As", "2m", 0.4504, 0, 0.2536], ["As", "2n", 0.244, 0.5, 0.0236], ["As", "2n", 0.2594, 0.5, 0.5343]], "relaxed_in": "r²SCAN", "starting_structure": "a calculated one from the Materials Project"}, "values": {"host_band_gap_eV": 0.83, "stable_charges": [1, 0], "transition_levels": [{"charges": "+1/0", "above_valence_band_eV": 0.83, "below_conduction_band_eV": 0.0, "kind": "shallow donor"}]}, "ground_state": {"method": "r²SCAN", "program": "our DFT code", "energy_above_hull_meV_per_atom": 0, "magnetic_order": "none"}, "notes_on_the_results": {"notes": ["Charges from +1 to −1 were calculated, in a supercell of 60 atoms whose images lie 9.6 Å apart. There, at one mean-value k-point, away from Γ, VASP relaxed 13 defect structures with PBEsol, and then, with r²SCAN, the best at each charge that the defect held. A relaxation stops, often at its first step in the second functional, once it is predicted to gain under 4 meV more in the first or 8 meV in the second, and that gain is counted. One that runs out of steps may have up to 50 meV left. The size correction (after Kumagai and Oba) uses a static permittivity of 16.7 to 18.6 by axis. Of three sites it is on the one that is lowest at a charge of +1, by 0.12 and 0.12 eV in PBEsol. Its other charges were started only there, and on another site its levels may differ. Of the four sites that As has, only three were calculated.", "VASP then ran HSE06 on three of the defect's structures and on the perfect cell, with the atoms held. Those are the states that were stable in r²SCAN or might become so, and the hybrid hasn't tested any other charge. The valence-band top is the perfect cell's highest level, moved by r²SCAN's step from its k-point to the true top, and the gap of 0.8 eV is HSE06's by our DFT code.", "As the Fermi level rises through the gap, the defect's charge goes from +1 to 0. (+1/0) is shallow: no deeper state of its electron was found, and a hydrogen-like model with a calculated band mass of 0.16 free-electron masses binds it by under 0.01 eV. No negative state was found to be stable in the gap (though the crossing (+1/−1) lies only 0.13 eV inside the conduction band).", "Counting from the valence-band top, the study from r²SCAN's energies, in the same gap, has (+1/0) shallow, under 0.01 eV from the conduction-band bottom by a hydrogen-like model.", "At a charge of +1, it has 3 Ga at 2.77 to 2.81 Å and 3 Sr at 3.29 to 3.36 Å, where As had 3 Ga at 2.55 Å and 3 Sr at 3.14 to 3.24 Å.", "In HSE06 some of the charge is in a band at a charge of 0, so that state is left out.", "These further numbers aren't settled. A state at a charge of 0 isn't counted, since some of the charge is in a band. If it is counted, then by HSE06's own states, at +1, 0 and −1, (+1/0) lies 0.17 eV inside the conduction band. The energy of so spread an electron depends on the cell. At its one k-point, the perfect crystal's lowest empty level lies 0.45 eV above the conduction-band bottom, and the electron gains up to 0.09 eV by exchange with itself.", "The remaining notes are on the crystal's structure and ground state.", "At its size, the gap in r²SCAN is typically 20 to 40% too narrow, by our tests, and can be under half the real one."], "on_the_method": {"known_error": "Twenty donors' levels were 0.13 eV from measured ones on average, but the eight deeper than 0.1 eV were 0.3 off and the worst 1.2."}}, "run_times": {"this_property": ["Our DFT code, r²SCAN single point (20 atoms, 24 k-points): 19 s on 4 vCPUs (Intel Xeon 6975P-C).", "Our DFT code, HSE06 single point with band energies (20 atoms, 36 k-points, bands at 2 k-points): 31 min on 32 vCPUs (AMD EPYC).", "Our DFT code, r²SCAN single point with band energies (20 atoms, 48 k-points, bands at 4 k-points): 12 s on 16 vCPUs (AMD EPYC).", "Our DFT code, r²SCAN DFPT Γ-point phonons, permittivity and Born charges with their ground state (20 atoms, 84 k-points, further k-points of its own for the field's response): 9.8 min on 16 vCPUs (AMD EPYC).", "pydefect, finite-size charge corrections, 14 runs: 2 s each on 4 vCPUs, summing to 28 s.", "Its runs, timed or not, include those on the perfect crystal, and the semilocal search for the defect's structures."]}}